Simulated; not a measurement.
{"formula": "BaErFe4O7", "space_group": "C2", "property": "magnetic ground state among collinear orders", "method": {"name": "r²SCAN+U (U = 2.5 eV on Fe)", "program": "our DFT code", "known_error": "On oxides and halides with a U in our tests, it told rightly whether a magnet has a net moment or is an antiferromagnet in 158 of 184, missed measured ordered moments by 0.3 μB on average, and gave an order to 10 of 11 that really have none. Its competing phases and elements may have used any of our builds. Put on one zero, their energies agreed within 0.13 meV per atom in nine of ten, but about one magnetic run in fifty ended in another state."}, "notes": ["The moments are spins alone, and a site's is that within a sphere whose radius is about 0.4 of its atom's shortest bond.", "A label such as Fe2 counts that element's sites, in the structure's order.", "Er is calculated as trivalent, with its 4f electrons held in the core, so their moment and levels are left out. Its PAW file is pslibrary's, regenerated with an added f projector that was set by agreement with VASP.", "In our tests on oxides, the gap in r²SCAN with a U missed measured ones by 0.5 eV on average, and was about as often too wide as too narrow.", "With a U, an order of the d orbitals can distort a crystal far more than it really does."], "caution": "Some of these results are doubtful; see the notes after them.", "structure": {"cell": {"a": 8.521, "b": 9.357, "c": 6.022, "beta": 132.42}, "sites": [["Ba", "2a", 0, 0, 0], ["Er", "2b", 0, 0.7479, 0.5], ["Fe", "4c", 0.0233, 0.354, 0.7465], ["Fe", "4c", 0.2452, 0.6123, 0.2606], ["O", "2a", 0, 0.4788, 0], ["O", "2b", 0, 0.5038, 0.5], ["O", "2b", 0, 0.9839, 0.5], ["O", "4c", 0.2001, 0.2235, 0.4104], ["O", "4c", 0.2004, 0.7703, 0.9988]], "relaxed_in": "r²SCAN+U (U = 2.5 eV on Fe)", "starting_structure": "a calculated one from the Materials Project"}, "values": {"magnetic_order_without_4f_moments": "antiferromagnetic", "kind_of_order_is_decided_in_this_method": true, "net_moment_without_4f_moments_μB_per_formula_unit": 0.0, "site_moments_without_4f_moments_μB": {"Fe2": [3.28, -3.28], "Fe1": [3.54, -3.54], "O2": [0.21, -0.21], "O3": [0.11, -0.11], "O4": [0.06, -0.06], "O5": [0.08, -0.08]}, "list_of_orders": [{"order": "the ground state's order (spins opposed in none of the Fe1–Fe1 pairs at 2.80 Å, all of the Fe1–Fe2 pairs at 2.99 Å, all of the Fe2–Fe2 pairs at 3.22 Å, all of the Fe1–Fe1 pairs at 3.33 Å, all of the Fe1–Fe2 pairs at 3.35 Å and none at 3.37 Å)", "energy_meV_per_magnetic_atom": -34}, {"order": "spins opposed in none of the Fe1–Fe1 pairs at 2.80 Å, all of the Fe1–Fe2 pairs at 2.99 Å, all of the Fe2–Fe2 pairs at 3.22 Å, all of the Fe1–Fe1 pairs at 3.33 Å, none of the Fe1–Fe2 pairs at 3.35 Å and all at 3.37 Å", "energy_meV_per_magnetic_atom": -33}, {"order": "spins opposed in none of the Fe1–Fe1 pairs at 2.80 Å, half of the Fe1–Fe2 pairs at 2.99 Å, all of the Fe2–Fe2 pairs at 3.22 Å, none of the Fe1–Fe1 pairs at 3.33 Å, half of the Fe1–Fe2 pairs at 3.35 Å and half at 3.37 Å", "energy_meV_per_magnetic_atom": -31}, {"order": "parallel spins", "energy_meV_per_magnetic_atom": 0}, {"order": "spins opposed in all of the Fe1–Fe1 pairs at 2.80 Å, half of the Fe1–Fe2 pairs at 2.99 Å, none of the Fe2–Fe2 pairs at 3.22 Å, all of the Fe1–Fe1 pairs at 3.33 Å, half of the Fe1–Fe2 pairs at 3.35 Å and half at 3.37 Å", "energy_meV_per_magnetic_atom": 47}]}, "ground_state": {"method": "r²SCAN+U", "program": "our DFT code", "energy_above_hull_meV_per_atom": 47}, "notes_on_the_results": {"notes": ["By their coarse meshes of k-points, the list's energies can be several meV off.", "The crystal's relaxation began in space group I-4 with 13 atoms in the primitive cell, and didn't keep that symmetry.", "The lowest calculated mixture of competing phases rests on the fitted energy of Fe, with which that metal's compounds are usually off by 0.1 eV for each of its atoms, and seldom by over 0.3. Alloys and other metal-rich compounds of Fe are left out in r²SCAN+U, and one of them might lower the mixture.", "Spins are parallel out to 2.72 Å, and opposed in all of the Fe1–Fe2 pairs at 3.02 Å and in all of the Fe2–Fe2 pairs at 3.10 Å.", "This is the lowest state found from 20 collinear starts. The list's distances and energies, per Fe, are from rougher runs with fewer k-points, on the structure relaxed from parallel spins. With the two compared states relaxed and with the full k-points, this state lies 46 meV per Fe below parallel spins. The list leaves out further states, from −29 up.", "The electrons with a U may settle in several states, and this is the lowest that a search found in this cell. The orbitals with a U have less symmetry than the starting structure, and the atoms were free to follow. A run that starts from free atoms' orbitals, with high parallel spins, ends instead in a metal. That lies 15 meV per atom above the lowest state that a search of the orbitals finds, with both on a starting guess that a learned potential had relaxed and DFT hadn't."]}}